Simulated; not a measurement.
{"series": "Water molecules in amorphous In–Zn oxide (In:Zn = 1:5)", "what_changes": "the site", "about": "These values are gathered from the members' own records, and the series may have further members that aren't given here. A pair of members is compared in the methods that have both. The methods disagree on it if two put it in opposite orders, each by more than any stated margin, and it's otherwise too close to tell if one is within that margin. Signs are counted likewise. A percentage is null where the mean size is within the margin. Agreement between methods doesn't show that they're right.", "quantities": [{"quantity": "the formation energy at charge 0, as two hydroxyls, in eV", "methods_and_checks": ["Plane-wave PAW DFT in our DFT code, in periodic amorphous cells of about 72 metal atoms that a learned potential quenched and r²SCAN relaxed. r²SCAN found the structures, and the hybrids are single points there. DD-PBE0 has 1/ε∞ of exact exchange, and HISS is a double range-separated hybrid. Each site is an O that was chosen beside its cell's widest void. \"HSE06, relaxed\" is no single point, but has each structure converged again in HSE06. At each charge DFT relaxed starting structures about the site. Where a first round of those gave a form of the wanted sort, with an even number of electrons, a learned potential proposed more. The lowest form of that sort was taken, which needn't be the lowest in the cell. Where hops were searched, it then settled, step by step, into any lower minimum that it reaches with its charge kept, either over less than 0.2 eV or, if that minimum is no hop away, by a way no higher than its lowest hop. The film wasn't annealed about it. Only the neutral molecule was searched, whole or split into two hydroxyls. For those, each H in turn was also tried on every O within 6 Å of the chosen one, so they needn't be neighbours. The first starts lay within about 3.5 Å of the chosen O, and were followed wherever they relaxed to. No dispersion correction was added, which would lower a molecule's energy in the film. Its turning and rattling are treated as harmonic vibrations, which is crude in a wide void. A formation energy counts from the free molecule at rest. A site that has no such form, as one that traps nothing, has no value. At 30 sites of ten such defects in three compositions, r²SCAN's search was repeated with up to twice the starts and other random shakes. Of their 55 forms, 51 kept their energy within 0.05 eV. The other four differed by 0.3 to 0.5 eV (20 to 35% of r²SCAN's mean gap), two each way, so a search can miss a lower form. In cells four times as large, relaxed again in r²SCAN at the lower cutoff and with no new search, 55 formation energies moved by 0.13 eV, and 39 levels by 0.12 (root mean squares; both about 9% of that gap). Those of charged added O, of two holes and of two trapped electrons moved by up to 0.5. At the same structures, 16 r²SCAN levels differed in VASP by 0.04 eV, and 47 formation energies by 0.08 (root mean squares; 3 and 6% of that gap). No energy or level of this defect in an amorphous film was compared with a measurement, so those and their trends with composition are unchecked. In crystals, the enthalpies of making Zn(OH)₂, GaOOH and In(OH)₃ from their metals' oxides and water vapour were compared with measured ones, at 298 K and with r²SCAN's harmonic modes. HSE06's were 20% off (0.14 eV for each H₂O; a root mean square), within our bar of 0.2 eV, DD-PBE0's 19%, HISS's 18% and r²SCAN's 6%. HSE06's changes between metals were off by 97% of the measured changes (0.2 eV), which misses our bar of 50%, mostly as it binds GaOOH's water too weakly. The other hybrids' were about as far off, and r²SCAN's by 25%."], "members": [{"member": "cell 1, site 123", "r²SCAN": -2.0, "HSE06": -1.77, "DD-PBE0": -1.79, "HISS": -2.05, "HSE06, relaxed": -1.76}, {"member": "cell 2, site 92", "r²SCAN": -0.36, "HSE06": -0.02, "DD-PBE0": -0.04, "HISS": -0.2, "HSE06, relaxed": -0.02}, {"member": "cell 3, site 132", "r²SCAN": -1.28, "HSE06": -1.14, "DD-PBE0": -1.17, "HISS": -1.62, "HSE06, relaxed": -1.14}, {"member": "cell 4, site 77", "r²SCAN": -1.38, "HSE06": -1.16, "DD-PBE0": -1.19, "HISS": -1.56, "HSE06, relaxed": -1.16}, {"member": "cell 5, site 116", "r²SCAN": -0.94, "HSE06": -0.65, "DD-PBE0": -0.67, "HISS": -0.8, "HSE06, relaxed": -0.65}, {"member": "cell 6, site 131", "r²SCAN": -1.38, "HSE06": -1.06, "DD-PBE0": -1.09, "HISS": -1.3, "HSE06, relaxed": -1.06}], "agreement": {"margin": 0.05, "all methods": {"on_each_member's_sign": {"agree": 5, "disagree": 0, "too_close_to_tell": 1}, "on_each_pair's_order": {"agree": 12, "disagree": 2, "too_close_to_tell": 1}}, "HSE06 against r²SCAN": {"on_each_member's_sign": {"agree": 5, "disagree": 0, "too_close_to_tell": 1}, "on_each_pair's_order": {"agree": 12, "disagree": 1, "too_close_to_tell": 2}, "mean_difference": 0.257, "mean_absolute_difference_as_percent_of_the_mean_size": 21.0, "mean_absolute_difference_in_changes_between_members_as_percent_of_their_mean_size": 14.1}, "DD-PBE0 against r²SCAN": {"on_each_member's_sign": {"agree": 5, "disagree": 0, "too_close_to_tell": 1}, "on_each_pair's_order": {"agree": 12, "disagree": 1, "too_close_to_tell": 2}, "mean_difference": 0.232, "mean_absolute_difference_as_percent_of_the_mean_size": 18.9, "mean_absolute_difference_in_changes_between_members_as_percent_of_their_mean_size": 14.7}, "HISS against r²SCAN": {"on_each_member's_sign": {"agree": 6, "disagree": 0}, "on_each_pair's_order": {"agree": 12, "disagree": 2, "too_close_to_tell": 1}, "mean_difference": -0.0317, "mean_absolute_difference_as_percent_of_the_mean_size": 12.9, "mean_absolute_difference_in_changes_between_members_as_percent_of_their_mean_size": 37.3}, "HSE06, relaxed against r²SCAN": {"on_each_member's_sign": {"agree": 5, "disagree": 0, "too_close_to_tell": 1}, "on_each_pair's_order": {"agree": 12, "disagree": 1, "too_close_to_tell": 2}, "mean_difference": 0.258, "mean_absolute_difference_as_percent_of_the_mean_size": 21.1, "mean_absolute_difference_in_changes_between_members_as_percent_of_their_mean_size": 14.0}}}, {"quantity": "the formation energy at charge 0, as a whole molecule, in eV", "methods_and_checks": ["Plane-wave PAW DFT in our DFT code, in periodic amorphous cells of about 72 metal atoms that a learned potential quenched and r²SCAN relaxed. r²SCAN found the structures, and the hybrids are single points there. DD-PBE0 has 1/ε∞ of exact exchange, and HISS is a double range-separated hybrid. Each site is an O that was chosen beside its cell's widest void. \"HSE06, relaxed\" is no single point, but has each structure converged again in HSE06. At each charge DFT relaxed starting structures about the site. Where a first round of those gave a form of the wanted sort, with an even number of electrons, a learned potential proposed more. The lowest form of that sort was taken, which needn't be the lowest in the cell. Where hops were searched, it then settled, step by step, into any lower minimum that it reaches with its charge kept, either over less than 0.2 eV or, if that minimum is no hop away, by a way no higher than its lowest hop. The film wasn't annealed about it. Only the neutral molecule was searched, whole or split into two hydroxyls. For those, each H in turn was also tried on every O within 6 Å of the chosen one, so they needn't be neighbours. The first starts lay within about 3.5 Å of the chosen O, and were followed wherever they relaxed to. No dispersion correction was added, which would lower a molecule's energy in the film. Its turning and rattling are treated as harmonic vibrations, which is crude in a wide void. A formation energy counts from the free molecule at rest. A site that has no such form, as one that traps nothing, has no value. At 30 sites of ten such defects in three compositions, r²SCAN's search was repeated with up to twice the starts and other random shakes. Of their 55 forms, 51 kept their energy within 0.05 eV. The other four differed by 0.3 to 0.5 eV (20 to 35% of r²SCAN's mean gap), two each way, so a search can miss a lower form. In cells four times as large, relaxed again in r²SCAN at the lower cutoff and with no new search, 55 formation energies moved by 0.13 eV, and 39 levels by 0.12 (root mean squares; both about 9% of that gap). Those of charged added O, of two holes and of two trapped electrons moved by up to 0.5. At the same structures, 16 r²SCAN levels differed in VASP by 0.04 eV, and 47 formation energies by 0.08 (root mean squares; 3 and 6% of that gap). No energy or level of this defect in an amorphous film was compared with a measurement, so those and their trends with composition are unchecked. In crystals, the enthalpies of making Zn(OH)₂, GaOOH and In(OH)₃ from their metals' oxides and water vapour were compared with measured ones, at 298 K and with r²SCAN's harmonic modes. HSE06's were 20% off (0.14 eV for each H₂O; a root mean square), within our bar of 0.2 eV, DD-PBE0's 19%, HISS's 18% and r²SCAN's 6%. HSE06's changes between metals were off by 97% of the measured changes (0.2 eV), which misses our bar of 50%, mostly as it binds GaOOH's water too weakly. The other hybrids' were about as far off, and r²SCAN's by 25%."], "members": [{"member": "cell 1, site 123", "r²SCAN": -1.15, "HSE06": -0.91, "DD-PBE0": -0.93, "HISS": -1.14, "HSE06, relaxed": -0.91}, {"member": "cell 2, site 92", "r²SCAN": 0.39, "HSE06": 0.72, "DD-PBE0": 0.7, "HISS": 0.6, "HSE06, relaxed": 0.72}, {"member": "cell 3, site 132", "r²SCAN": -0.43, "HSE06": -0.22, "DD-PBE0": -0.24, "HISS": -0.48, "HSE06, relaxed": -0.22}, {"member": "cell 4, site 77", "r²SCAN": -0.43, "HSE06": -0.16, "DD-PBE0": -0.18, "HISS": -0.49, "HSE06, relaxed": -0.17}, {"member": "cell 5, site 116", "r²SCAN": 0.09, "HSE06": 0.44, "DD-PBE0": 0.42, "HISS": 0.34, "HSE06, relaxed": 0.44}], "agreement": {"margin": 0.05, "all methods": {"on_each_member's_sign": {"agree": 5, "disagree": 0}, "on_each_pair's_order": {"agree": 9, "disagree": 0, "too_close_to_tell": 1}}, "HSE06 against r²SCAN": {"on_each_member's_sign": {"agree": 5, "disagree": 0}, "on_each_pair's_order": {"agree": 9, "disagree": 0, "too_close_to_tell": 1}, "mean_difference": 0.28, "mean_absolute_difference_as_percent_of_the_mean_size": 56.2, "mean_absolute_difference_in_changes_between_members_as_percent_of_their_mean_size": 10.3}, "DD-PBE0 against r²SCAN": {"on_each_member's_sign": {"agree": 5, "disagree": 0}, "on_each_pair's_order": {"agree": 9, "disagree": 0, "too_close_to_tell": 1}, "mean_difference": 0.26, "mean_absolute_difference_as_percent_of_the_mean_size": 52.2, "mean_absolute_difference_in_changes_between_members_as_percent_of_their_mean_size": 10.3}, "HISS against r²SCAN": {"on_each_member's_sign": {"agree": 5, "disagree": 0}, "on_each_pair's_order": {"agree": 9, "disagree": 0, "too_close_to_tell": 1}, "mean_difference": 0.072, "mean_absolute_difference_as_percent_of_the_mean_size": 23.3, "mean_absolute_difference_in_changes_between_members_as_percent_of_their_mean_size": 24.4}, "HSE06, relaxed against r²SCAN": {"on_each_member's_sign": {"agree": 5, "disagree": 0}, "on_each_pair's_order": {"agree": 9, "disagree": 0, "too_close_to_tell": 1}, "mean_difference": 0.278, "mean_absolute_difference_as_percent_of_the_mean_size": 55.8, "mean_absolute_difference_in_changes_between_members_as_percent_of_their_mean_size": 10.3}}}, {"quantity": "the energy of the lowest two hydroxyls over the lowest whole molecule's, in eV", "methods_and_checks": ["Plane-wave PAW DFT in our DFT code, in periodic amorphous cells of about 72 metal atoms that a learned potential quenched and r²SCAN relaxed. r²SCAN found the structures, and the hybrids are single points there. DD-PBE0 has 1/ε∞ of exact exchange, and HISS is a double range-separated hybrid. Each site is an O that was chosen beside its cell's widest void. \"HSE06, relaxed\" is no single point, but has each structure converged again in HSE06. At each charge DFT relaxed starting structures about the site. Where a first round of those gave a form of the wanted sort, with an even number of electrons, a learned potential proposed more. The lowest form of that sort was taken, which needn't be the lowest in the cell. Where hops were searched, it then settled, step by step, into any lower minimum that it reaches with its charge kept, either over less than 0.2 eV or, if that minimum is no hop away, by a way no higher than its lowest hop. The film wasn't annealed about it. Only the neutral molecule was searched, whole or split into two hydroxyls. For those, each H in turn was also tried on every O within 6 Å of the chosen one, so they needn't be neighbours. The first starts lay within about 3.5 Å of the chosen O, and were followed wherever they relaxed to. No dispersion correction was added, which would lower a molecule's energy in the film. Its turning and rattling are treated as harmonic vibrations, which is crude in a wide void. A formation energy counts from the free molecule at rest. A site that has no such form, as one that traps nothing, has no value. At 30 sites of ten such defects in three compositions, r²SCAN's search was repeated with up to twice the starts and other random shakes. Of their 55 forms, 51 kept their energy within 0.05 eV. The other four differed by 0.3 to 0.5 eV (20 to 35% of r²SCAN's mean gap), two each way, so a search can miss a lower form. In cells four times as large, relaxed again in r²SCAN at the lower cutoff and with no new search, 55 formation energies moved by 0.13 eV, and 39 levels by 0.12 (root mean squares; both about 9% of that gap). Those of charged added O, of two holes and of two trapped electrons moved by up to 0.5. At the same structures, 16 r²SCAN levels differed in VASP by 0.04 eV, and 47 formation energies by 0.08 (root mean squares; 3 and 6% of that gap). No energy or level of this defect in an amorphous film was compared with a measurement, so those and their trends with composition are unchecked. In crystals, the enthalpies of making Zn(OH)₂, GaOOH and In(OH)₃ from their metals' oxides and water vapour were compared with measured ones, at 298 K and with r²SCAN's harmonic modes. HSE06's were 20% off (0.14 eV for each H₂O; a root mean square), within our bar of 0.2 eV, DD-PBE0's 19%, HISS's 18% and r²SCAN's 6%. HSE06's changes between metals were off by 97% of the measured changes (0.2 eV), which misses our bar of 50%, mostly as it binds GaOOH's water too weakly. The other hybrids' were about as far off, and r²SCAN's by 25%."], "members": [{"member": "cell 1, site 123", "r²SCAN": -0.85, "HSE06": -0.86, "DD-PBE0": -0.86, "HISS": -0.91, "HSE06, relaxed": -0.85}, {"member": "cell 2, site 92", "r²SCAN": -0.75, "HSE06": -0.74, "DD-PBE0": -0.75, "HISS": -0.8, "HSE06, relaxed": -0.75}, {"member": "cell 3, site 132", "r²SCAN": -0.85, "HSE06": -0.91, "DD-PBE0": -0.92, "HISS": -1.14, "HSE06, relaxed": -0.92}, {"member": "cell 4, site 77", "r²SCAN": -0.95, "HSE06": -1.0, "DD-PBE0": -1.01, "HISS": -1.07, "HSE06, relaxed": -0.99}, {"member": "cell 5, site 116", "r²SCAN": -1.03, "HSE06": -1.09, "DD-PBE0": -1.09, "HISS": -1.14, "HSE06, relaxed": -1.09}], "agreement": {"margin": 0.05, "all methods": {"on_each_member's_sign": {"agree": 5, "disagree": 0}, "on_each_pair's_order": {"agree": 7, "disagree": 1, "too_close_to_tell": 2}}, "HSE06 against r²SCAN": {"on_each_member's_sign": {"agree": 5, "disagree": 0}, "on_each_pair's_order": {"agree": 9, "disagree": 0, "too_close_to_tell": 1}, "mean_difference": -0.034, "mean_absolute_difference_as_percent_of_the_mean_size": 4.3, "mean_absolute_difference_in_changes_between_members_as_percent_of_their_mean_size": 28.8}, "DD-PBE0 against r²SCAN": {"on_each_member's_sign": {"agree": 5, "disagree": 0}, "on_each_pair's_order": {"agree": 9, "disagree": 0, "too_close_to_tell": 1}, "mean_difference": -0.04, "mean_absolute_difference_as_percent_of_the_mean_size": 4.5, "mean_absolute_difference_in_changes_between_members_as_percent_of_their_mean_size": 28.8}, "HISS against r²SCAN": {"on_each_member's_sign": {"agree": 5, "disagree": 0}, "on_each_pair's_order": {"agree": 7, "disagree": 1, "too_close_to_tell": 2}, "mean_difference": -0.126, "mean_absolute_difference_as_percent_of_the_mean_size": 14.2, "mean_absolute_difference_in_changes_between_members_as_percent_of_their_mean_size": 81.8}, "HSE06, relaxed against r²SCAN": {"on_each_member's_sign": {"agree": 5, "disagree": 0}, "on_each_pair's_order": {"agree": 9, "disagree": 0, "too_close_to_tell": 1}, "mean_difference": -0.034, "mean_absolute_difference_as_percent_of_the_mean_size": 3.8, "mean_absolute_difference_in_changes_between_members_as_percent_of_their_mean_size": 30.3}}}]}